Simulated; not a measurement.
{"formula": "CuAlSeS", "space_group": "I2_12_12_1", "property": "point defect", "of": {"defect": "Cu vacancy"}, "method": {"name": "HSE06 supercell at one k-point, with the atoms held where r²SCAN left them after a search in PBEsol, and corrected for its size", "program": "VASP 6.6.1, with our DFT code for the band gap and the permittivities, and pydefect 0.10.1 for the correction"}, "notes": ["Charges from +1 to −1 were calculated, in a supercell of 48 atoms whose images lie 10.2 Å apart. There, at one mean-value k-point, away from Γ, VASP relaxed six defect structures with PBEsol, and then, with r²SCAN, the best at each charge that the defect held. A relaxation stops, often at its first step in the second functional, once it is predicted to gain under 4 meV more in the first or 8 meV in the second, and that gain is counted. One that runs out of steps may have up to 50 meV left. The size correction (after Kumagai and Oba) uses a static permittivity of 8.3 to 8.6 by axis.", "The remaining notes are on the crystal's structure and ground state.", "r²SCAN puts Cu's and Ag's filled d levels too high, so such a compound's gap is typically 0.6 to 1.1 eV too narrow, and can close."], "caution": "Some of these results are doubtful; see the notes after them.", "values": {"host_band_gap_eV": 2.62, "stable_charges": [0, -1], "transition_levels": [{"charges": "0/-1", "above_valence_band_eV": 0.15, "below_conduction_band_eV": 2.47, "kind": "shallow acceptor"}]}, "structure": {"cell": {"a": 5.447, "b": 5.436, "c": 10.765}, "sites": [["Cu", "4c", 0, 0.25, 0.1395], ["Al", "4c", 0, 0.25, 0.6297], ["Se", "4b", 0.25, 0.4978, 0], ["S", "4a", 0.2614, 0, 0.25]], "relaxed_in": "r²SCAN", "starting_structure": "a calculated one from the Materials Project"}, "ground_state": {"method": "r²SCAN", "program": "our DFT code", "energy_above_hull_meV_per_atom": 9, "magnetic_order": "none"}, "notes_on_the_results": {"notes": ["VASP then ran HSE06 on two of the defect's structures and on the perfect cell, with the atoms held. Those are the states that were stable in r²SCAN or might become so, and the hybrid hasn't tested any other charge. The valence-band top is the perfect cell's highest level, moved by r²SCAN's step from its k-point to the true top, and the gap of 2.6 eV is HSE06's by our DFT code.", "As the Fermi level rises through the gap, the defect's charge goes from 0 to −1. (0/−1) is shallow: no deeper state of its hole was found, and a hydrogen-like model with a calculated band mass of 0.79 free-electron masses binds it by roughly 0.15 eV. No positive state was found to be stable in the gap.", "Counting from the valence-band top, the study from r²SCAN's energies, in the same gap, has (0/−1) shallow, about 0.15 eV from the valence-band top by a hydrogen-like model.", "At a charge of −1, its 2 nearest S (at first 2.30 Å away) move by under 0.05 Å on average, and its 2 nearest Se (at first 2.43 Å away) move about 0.1 Å inwards.", "In HSE06 some of the charge is in a band at a charge of 0, so that state is left out.", "These further numbers aren't settled. A state at a charge of 0 isn't counted, since some of the charge is in a band. If it is counted, then by HSE06's own states, at 0 and −1, (0/−1) lies 0.21 eV above the valence-band top. The energy of so spread a hole depends on the cell. At its one k-point, the perfect crystal's highest filled level lies 0.11 eV below the valence-band top, and the hole gains up to 0.14 eV by exchange with itself.", "A shallow level's depth isn't the hybrid's own, since the model takes its mass and permittivity from the study in r²SCAN. HSE06 often makes so wide a gap too narrow, by a few tenths of an eV or, in the widest, by over 2 eV, so levels may lie further from one edge or both than is given, and one just inside the true gap may be missed."], "on_the_method": {"known_error": "This sort of defect wasn't checked systematically, but donors' levels deeper than 0.1 eV were 0.3 eV from measured ones on average, and anion vacancies' 0.5 eV."}}, "run_times": {"this_property": ["Our DFT code, r²SCAN single point (8 atoms, 72 k-points): 6 s on 4 vCPUs (AMD EPYC 9R45).", "Our DFT code, HSE06 single point with band energies (8 atoms, 75 k-points, bands at 3 k-points): 55 s on 16 vCPUs (AMD EPYC).", "Our DFT code, r²SCAN single point with band energies (8 atoms, 128 k-points, bands at 4 k-points): 11 s on 4 vCPUs (AMD EPYC).", "Our DFT code, r²SCAN DFPT Γ-point phonons, permittivity and Born charges with their ground state (8 atoms, 96 k-points, further k-points of its own for the field's response): 32 s on 16 vCPUs (AMD EPYC).", "pydefect, finite-size charge corrections, 6 runs: 1 to 2 s each on 4 vCPUs, summing to 11 s.", "Its runs, timed or not, include those on the perfect crystal, and the semilocal search for the defect's structures."]}}